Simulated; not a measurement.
{"formula": "Sr2UO5", "space_group": "P2_1/c", "property": "relaxed structure and formation energy", "method": {"name": "r²SCAN", "program": "dft", "known_error": "On compounds of Pa to Cm in our tests, with or without rVV10, it missed over 50 measured formation enthalpies by 0.07 to 0.08 eV per atom and 147 volumes by 2.2% on average."}, "notes": ["A learned potential took the relaxation's first steps, and DFT finished it. No distortion of lower symmetry was looked for, except any that an order of spins or orbitals brings, so the crystal may be unstable against one.", "The values with spin–orbit coupling rest on a further run, with no atom moved. All the others leave it out. With Pa to Cm we haven't tested the coupling's effect on the formation energy against measurement, and it can differ much between functionals and between programs.", "The hull is built from a list of measured and predicted phases of these elements, in the same method. Most of those were relaxed by a learned potential and then loosely by DFT, which in a few left the potential's cell as it was.", "In our tests the cohesive energies of Th to Cm missed by up to 1 eV per atom.", "A label such as Sr1 counts that element's sites, in the structure's order.", "The formation energy is relative to fcc Sr (ferromagnetic in r²SCAN, unlike the real metal; the moments lower that metal by about 8 meV per Sr atom), α-U and O₂ molecules.", "Our list of phases has no other structure of this formula, so none was compared.", "Uranium has no stable isotope, so this crystal is radioactive.", "Where empty 5f levels set the gap, that in r²SCAN can be far narrower than a hybrid functional's, and we haven't tested it against measurement.", "With spin–orbit coupling a gap in r²SCAN is usually too narrow, so it needn't be nearer the real one than the gap without."], "values": {"formation_energy_eV_per_atom": -3.401, "energy_above_hull_meV_per_atom": 0, "cohesive_energy_eV_per_atom": 6.31, "band_gap_eV": 2.43, "gap_is_direct": false, "least_direct_gap_eV": 2.46, "density_g_per_cm3": 6.3, "volume_Å3_per_atom": 16.26, "magnetic_order": "none", "formation_energy_with_spin_orbit_eV_per_atom": -3.433, "band_gap_with_spin_orbit_eV": 2.11, "least_direct_gap_with_spin_orbit_eV": 2.11, "dimensions_of_bonding": 3, "is_polar": false, "nearest_neighbours_Å": {"U–O": 1.97, "Sr–O": 2.44}, "neighbours": {"Sr1": "7 O at 2.48 to 2.72 Å", "Sr2": "7 O at 2.44 to 2.93 Å", "U1 and U2": "6 O at 1.97 to 2.22 Å [UO₆ octahedron, uneven bonds, angles 82 to 98°]", "O1": "1 U at 2.03 Å and 3 Sr (1 at 2.50, 1 at 2.52 and 1 at 2.89 Å)", "O2, O4 and O5": "1 U at 1.97 to 2.11 Å and 3 Sr at 2.44 to 2.93 Å", "O3": "2 U at 2.20 and 2.22 Å (133° apart) and 2 Sr at 2.53 and 2.58 Å"}, "shortest_distances_of_other_pairs_Å": {"Sr–U": 3.63, "Sr–Sr": 3.64}, "lowest_mixture_of_other_formulas": [{"formula": "Sr5U3O14", "space_group": "Pbca", "share_of_atoms": 0.688, "formation_energy_eV_per_atom": -3.408, "structure_is_from": "the Materials Project"}, {"formula": "Sr3UO6", "space_group": "R-3", "share_of_atoms": 0.312, "formation_energy_eV_per_atom": -3.353, "structure_is_by_analogy": true}], "energy_above_that_mixture_meV_per_atom": -10}, "measured": ["Measured: density 6.08 g/cm³ (294.65 K).", "Measured: formation enthalpy -2635.6 kJ/mol (298 K).", "Measured: formation enthalpy -3.4145 eV/atom (298.15 K, solution calorimetry)."], "structure": {"cell": {"a": 8.1, "b": 5.678, "c": 11.928, "beta": 108.52}, "sites": [["Sr", "4e", 0.1566, 0.0689, 0.3186], ["Sr", "4e", 0.339, -0.0011, 0.6377], ["U", "2a", 0, 0, 0], ["U", "2b", 0.5, 0, 0], ["O", "4e", 0.0184, 0.2401, 0.6207], ["O", "4e", 0.1081, 0.7086, 0.642], ["O", "4e", 0.2507, 0.1538, 0.9986], ["O", "4e", 0.3948, 0.7019, 0.9262], ["O", "4e", 0.4449, 0.1703, 0.8349]], "relaxed_in": "r²SCAN", "before_relaxation": {"source": "a calculated one from the Materials Project", "space_group": "P2_1/c", "cell": {"a": 8.09, "b": 5.688, "c": 11.926, "beta": 108.44}, "sites": [["Sr", "4e", 0.1566, 0.0675, 0.3188], ["Sr", "4e", 0.3388, 0.0002, 0.6378], ["U", "2a", 0, 0, 0], ["U", "2b", 0.5, 0, 0], ["O", "4e", 0.0194, 0.2406, 0.6211], ["O", "4e", 0.1079, 0.7095, 0.6414], ["O", "4e", 0.2506, 0.1522, 0.9983], ["O", "4e", 0.3952, 0.7014, 0.9256], ["O", "4e", 0.4457, 0.1699, 0.8355]]}}, "notes_on_the_results": {"notes": ["Through its 7 O, Sr1 shares edges with 6 Sr and 3 U, and corners with 1 Sr and 2 U. Through its 7 O, Sr2 shares edges with 5 Sr and 3 U, and corners with 3 Sr and 2 U. Through its 6 O, each U shares edges with 6 Sr, and corners with 4 Sr and 2 U (U–O–U 133°).", "The Sr₃UO₆ in the mixture lies 6 meV per atom below a measured form, which is in space group P2_1/c (COD 2001752).", "The relaxed crystal is itself among the listed phases, one from the Materials Project, and the Materials Project or the COD lists a sample in its space group.", "No moments survive from a start with parallel spins.", "The band gap is indirect, from the zone-boundary point k = (0.5, 0.5, −0.5) to the zone-boundary point k = (0, 0.5, 0.5). The least direct gap lies at Γ. Here k is in the reciprocal axes of the conventional cell."]}, "run_times": {"relaxation_and_ground_state": ["The learned potential PET-OMat, first guess at the structure, which DFT may not use (32 atoms): 8 s on 4 vCPUs (Intel Xeon).", "r²SCAN single point, 2 runs (32 atoms): 33 s (18 k-points, spin-polarised) and 37 s (80 k-points) on 16 vCPUs (AMD EPYC).", "r²SCAN single point (32 atoms, 12 k-points): 27 s on 4 vCPUs (AMD EPYC).", "r²SCAN relaxation (32 atoms, 18 k-points, 7 steps): 65 s on 16 vCPUs (AMD EPYC).", "r²SCAN single point with band energies, 2 runs (32 atoms, 18 k-points): 34 s (bands at 62 k-points) and 40 s (bands at 59 k-points) on 16 vCPUs (AMD EPYC).", "r²SCAN+SOC single point with band energies, 2 runs (32 atoms, 12 k-points): 3.8 min (bands at 13 k-points) and 35 min (with a search for the band edges over many further k-points) on 16 vCPUs (AMD EPYC).", "Together these used 11 vCPU-hours."]}}